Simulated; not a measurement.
{"formula": "PdSO4", "space_group": "P4_2/m", "property": "lattice thermal conductivity", "of": {"temperature_K": 300}, "method": {"name": "the phonons' Boltzmann equation with three-phonon, four-phonon and isotope scattering, and wave-like tunnelling between branches, on forces from r²SCAN", "program": "The DFT code, phono3py 4.13 and FourPhonon 1.3, with our own scripts for the force constants", "known_error": "In our test of r²SCAN near 300 K on 44 crystals that are bonded in three dimensions, it lay typically 13% above single crystals' measured values and 50% above polycrystals', and one in ten was off by a factor of 2."}, "notes": ["The conductivity is a mean over directions, for the perfect lattice as it is at 0 K, whether or not that survives to this temperature.", "The force constants were fitted to the forces in 118 randomly displaced supercells, with Born charges found by perturbation theory with r²SCAN.", "The strongest bonds set the cubic forces' share, which says little of a loosely held atom.", "The carriers' medians are weighted by the heat that each mode carries, and that of the free path needn't be the product of the other two. These medians follow whichever modes still carry the heat, so more scattering can raise them.", "Branches are counted from the lowest at each wavevector.", "The phonons' mesh has 845 wavevectors, and a listed mode's share of the heat is that of all its equivalent wavevectors together. The modes nearest Γ also stand for the longer waves that the mesh misses, so their shares, and those of the lowest frequencies, depend on the mesh.", "Tunnelling between branches is in the conductivity, and is left out of the shares of the heat and of the medians.", "The grains' walls are taken to scatter every phonon. The values by axis within one grain include tunnelling.", "The crystal is taken as perfectly ordered, and any mixing of its elements on one kind of site, as in a solid solution, would usually lower the conductivity, and greatly if their masses differ widely.", "Wavevectors q are in the reciprocal axes of the conventional cell.", "The remaining notes are on the crystal's structure and ground state.", "In our tests on compounds of Rh, Ir, Pd, Pt or Au with oxygen or a halogen, the gap in r²SCAN was typically 30 to 50% narrower than HSE06's, which may itself be too wide."], "caution": "Some of these results are doubtful; see the notes after them.", "values": {"conductivity_W_per_m_K": 14, "conductivity_by_axis_W_per_m_K": {"a": 14, "b": 14, "c": 16}, "isotopically_pure_conductivity_W_per_m_K": 15, "conductivity_in_100_nm_grains_W_per_m_K": 8.9, "conductivity_by_axis_within_one_100_nm_grain_W_per_m_K": {"a": 8.6, "b": 8.6, "c": 9.5}, "frequency_below_which_heat_is_carried_in_100_nm_grains_cm-1": {"50%": 92, "90%": 186}, "percent_of_heat_by_the_lowest_three_branches_in_100_nm_grains": 56, "lattice_thermal_diffusivity_mm2_per_s": 7.3, "isochoric_heat_capacity_MJ_per_m3_K": 1.94, "heat_carriers": {"median_free_path_nm": 45, "median_speed_km_per_s": 2.5, "median_lifetime_ps": 17, "percent_of_heat_capacity_that_carries_half_the_heat": 3.1}, "frequency_below_which_heat_is_carried_cm-1": {"50%": 69, "90%": 158}, "percent_of_heat_by_frequency_cm-1": {"0 to 25": 12, "25 to 50": 21, "50 to 75": 20, "75 to 100": 15, "100 to 125": 12, "125 to 150": 8, "150 to 175": 3, "175 to 200": 2, "200 to 225": 2, "over 225": 4}, "percent_of_heat_by_branch": {"1": 17, "2": 23, "3": 28, "4": 6, "5": 8, "6": 4, "7 to 36": 15}, "modes_that_carry_the_most_heat": [{"branch": 3, "at": "q = (1/13, 0, 1/5)", "equivalent_wavevectors": 8, "frequency_cm-1": 49, "speed_km_per_s": 5.8, "lifetime_ps": 35, "percent_of_heat": 3.5}, {"branch": 3, "at": "q = (1/13, 1/13, 1/5)", "equivalent_wavevectors": 8, "frequency_cm-1": 52, "speed_km_per_s": 5.5, "lifetime_ps": 34, "percent_of_heat": 2.6}, {"branch": 3, "at": "q = (1/13, 0, 0)", "equivalent_wavevectors": 4, "frequency_cm-1": 22, "speed_km_per_s": 3.7, "lifetime_ps": 110, "percent_of_heat": 2.1}, {"branch": 1, "at": "q = (1/13, 0, 0)", "equivalent_wavevectors": 4, "frequency_cm-1": 9, "speed_km_per_s": 2.1, "lifetime_ps": 300, "percent_of_heat": 1.9}, {"branch": 3, "at": "q = (1/13, 1/13, 0)", "equivalent_wavevectors": 4, "frequency_cm-1": 27, "speed_km_per_s": 3.6, "lifetime_ps": 92, "percent_of_heat": 1.5}, {"branch": 3, "at": "q = (0, 0, 1/5)", "equivalent_wavevectors": 2, "frequency_cm-1": 48, "speed_km_per_s": 6.2, "lifetime_ps": 40, "percent_of_heat": 1.5}, {"branch": 2, "at": "q = (1/13, 0, 1/5)", "equivalent_wavevectors": 8, "frequency_cm-1": 24, "speed_km_per_s": 2.9, "lifetime_ps": 59, "percent_of_heat": 1.4}, {"branch": 3, "at": "q = (1/13, 2/13, 1/5)", "equivalent_wavevectors": 8, "frequency_cm-1": 59, "speed_km_per_s": 4.7, "lifetime_ps": 27, "percent_of_heat": 1.2}], "heat_capacity_weighted_anharmonic_linewidth_percent_of_frequency": 1.0, "cubic_forces_at_classical_thermal_displacements_percent_of_harmonic": 14, "four_phonon_percent_of_heat_carrying_phonons_scattering": 14, "tunnelling_percent_of_conductivity": 1}, "structure": {"cell": {"a": 4.302, "c": 8.877}, "sites": [["Pd", "2c", 0, 0.5, 0], ["S", "2e", 0, 0, 0.25], ["O", "8k", 0.1872, 0.217, 0.1569]], "relaxed_in": "r²SCAN", "starting_structure": "a calculated one from the Open Quantum Materials Database"}, "ground_state": {"method": "r²SCAN", "program": "dft", "energy_above_hull_meV_per_atom": 0, "magnetic_order": "none"}, "notes_on_the_results": {"notes": ["The conductivity would be 18% higher without four-phonon scattering, and 2% lower in the relaxation-time approximation.", "Our own correction for the longest sound waves, which phono3py's mesh samples poorly, gives 8% of the conductivity.", "By the fitted force constants, the lowest optical mode at Γ is 88 cm⁻¹, moving the atoms mostly perpendicular to c, with 79% of its kinetic energy on O and 21% on S; and the lowest mode of the waves that double the cell, at Z, is 27 cm⁻¹, moving the atoms mostly perpendicular to c, with 41% of its kinetic energy on Pd, 39% on O and 19% on S. Under 40 cm⁻¹ the fit can be off by tens of cm⁻¹, and can hide a weak instability. A mode can be low because its atoms are heavy, so these shares needn't show which atom is held most loosely.", "A separate calculation of its harmonic spectrum, by frozen waves, found no imaginary mode at its own wavevectors."]}, "run_times": {"this_property": ["Drawing of randomly displaced supercells: 2 s on 4 vCPUs (Intel Xeon).", "r²SCAN single point, 68 runs: from 6 s (60 atoms, 8 k-points) to 21 s (60 atoms, 3×3×3 k-mesh) on 16 vCPUs, summing to 12 min.", "r²SCAN single point, 54 runs: from 16 s (36 atoms, 12 k-points) to 25 s (48 atoms, 8 k-points) on 4 vCPUs (AMD EPYC), summing to 19 min.", "r²SCAN DFPT permittivity and Born charges with their ground state (12 atoms, 100 k-points, further k-points of its own for the field's response): 8 s on 16 vCPUs (AMD EPYC).", "phono3py and FourPhonon, phonon Boltzmann transport with three-phonon scattering and randomly sampled four-phonon processes, after a fit of force constants to given forces (12 atoms, 845 three-phonon q-points): 4.7 min on 16 vCPUs (AMD EPYC).", "Together these used 5.7 vCPU-hours."]}}